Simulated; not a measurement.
{"formula": "La3GaSn6", "space_group": "Cmmm", "property": "relaxed structure and formation energy", "method": {"name": "r²SCAN", "program": "dft", "known_error": "On alloys and other crystals with few anions or none in our tests, it missed measured formation enthalpies by 0.05 eV per atom and volumes by 1.5% on average. Its competing phases and elements may have used any of our builds. Put on one zero, their energies agreed within 0.13 meV per atom in nine of ten, but about one magnetic run in fifty ended in another state."}, "notes": ["A learned potential took the relaxation's first steps, and DFT finished it. No distortion of lower symmetry was looked for, except any that an order of spins or orbitals brings, so the crystal may be unstable against one.", "The values with spin–orbit coupling rest on a further run, with no atom moved. All the others leave it out.", "The hull is built from a list of measured and predicted phases of these elements, in the same method. Most of those were relaxed by a learned potential and then loosely by DFT, which in a few left the potential's cell as it was.", "The states at the Fermi level are averaged over about 0.1 eV.", "A label such as La1 counts that element's sites, in the structure's order.", "The formation energy is relative to double hcp La, α-Ga and grey Sn.", "Our list of phases has no other structure of this formula, so none was compared.", "r²SCAN puts grey tin, the reference for Sn, about 0.1 eV per atom too far below white tin, the metal (against the real difference in Mehl et al., arXiv:2010.07168). So a metal's formation energy can be about 0.1 eV too high for each Sn atom, as our fit to measured intermetallics also finds, with a wide scatter. That changes its energy above the hull only where elemental Sn is a competing phase."], "structure": {"cell": {"a": 4.528, "b": 27.079, "c": 4.604}, "sites": [["La", "2a", 0, 0, 0], ["La", "4i", 0, 0.181, 0], ["Ga", "2c", 0.5, 0, 0.5], ["Sn", "4i", 0, 0.4096, 0], ["Sn", "4j", 0, 0.0908, 0.5], ["Sn", "4j", 0, 0.285, 0.5]], "relaxed_in": "r²SCAN", "before_relaxation": {"source": "a calculated one, made by putting other elements into a structure from the Materials Project or the Crystallography Open Database and relaxing it with the learned potential PET-OMat", "space_group": "Cmmm", "cell": {"a": 4.586, "b": 26.315, "c": 4.66}, "sites": [["La", "2a", 0, 0, 0], ["La", "4i", 0, 0.1833, 0], ["Ga", "2c", 0.5, 0, 0.5], ["Sn", "4i", 0, 0.4078, 0], ["Sn", "4j", 0, 0.0922, 0.5], ["Sn", "4j", 0, 0.2884, 0.5]]}}, "values": {"formation_energy_eV_per_atom": -0.658, "energy_above_hull_meV_per_atom": 34, "cohesive_energy_eV_per_atom": 4.08, "band_gap_eV": 0.0, "states_at_fermi_level_per_eV_per_atom": 0.59, "unenhanced_sommerfeld_coefficient_mJ_per_K2_per_mol_of_atoms": 1.38, "density_g_per_cm3": 7.05, "volume_Å3_per_atom": 28.23, "magnetic_order": "none", "formation_energy_with_spin_orbit_eV_per_atom": -0.662, "band_gap_with_spin_orbit_eV": 0.0, "states_at_fermi_level_with_spin_orbit_per_eV_per_atom": 0.57, "dimensions_of_bonding": 3, "is_polar": false, "nearest_neighbours_Å": {"Sn–Sn": 2.95, "La–Ga": 3.23, "La–Sn": 3.33}, "neighbours": {"La1": "4 Ga at 3.23 Å and 8 Sn (4 at 3.33 and 4 at 3.37 Å) [cuboctahedron]", "La2": "10 Sn (2 at 3.34, 6 at 3.36 and 2 at 3.64 Å)", "Ga": "4 La at 3.23 Å and 8 Sn (4 at 3.34 and 4 at 3.36 Å) [cuboctahedron]", "Sn1": "4 Sn at 3.23 Å, 4 La (2 at 3.33 and 2 at 3.34 Å) and 2 Ga at 3.36 Å", "Sn2": "4 Sn at 3.23 Å, 2 Ga at 3.34 Å and 4 La (2 at 3.36 and 2 at 3.37 Å)", "Sn3": "2 Sn at 2.95 Å (100° apart) and 6 La (4 at 3.36 and 2 at 3.64 Å)"}, "lowest_mixture_of_other_formulas": [{"formula": "La2Sn5", "space_group": "Cmmm", "share_of_atoms": 0.7, "formation_energy_eV_per_atom": -0.641, "structure_is_from": "the Materials Project"}, {"formula": "LaGaSn", "space_group": "P3m1", "share_of_atoms": 0.3, "formation_energy_eV_per_atom": -0.811, "structure_is_from": "Alexandria"}], "energy_above_that_mixture_meV_per_atom": 34}, "notes_on_the_results": {"notes": ["No lower state came from starting with parallel or opposed spins."]}, "run_times": {"relaxation_and_ground_state": ["The learned potential PET-MAD, first guess at the structure, which DFT may not use (10 atoms): 11 s on 4 vCPUs (Intel Xeon).", "r²SCAN single point, 9 runs (10 atoms): from 11 s (120 k-points, light settings) to 30 s (120 k-points, spin-polarised, light settings) on 4 vCPUs (AMD EPYC), summing to 3.1 min.", "r²SCAN single point, 3 runs: from 11 s (20 atoms, 60 k-points, spin-polarised, light settings) to 27 s (20 atoms, 100 k-points, spin-polarised, light settings) on 16 vCPUs (AMD EPYC), summing to 54 s.", "r²SCAN relaxation, 2 runs (10 atoms): 15 s (160 k-points, 6 steps) and 21 s (432 k-points, 4 steps) on 16 vCPUs (AMD EPYC).", "r²SCAN single point with band energies (10 atoms, 243 k-points, bands at 166 k-points): 12 s on 16 vCPUs (AMD EPYC).", "r²SCAN single point with density of states (10 atoms, 100 k-points, 800-point k-mesh for the density of states): 15 s on 16 vCPUs (AMD EPYC).", "r²SCAN+SOC single point with density of states (10 atoms, 100 k-points, 800-point k-mesh for the density of states): 42 s on 16 vCPUs (AMD EPYC).", "Together these used 56 vCPU-minutes."]}}